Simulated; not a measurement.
{"formula": "SmCrO3", "space_group": "Pnma", "property": "relaxed structure and ground state", "method": {"name": "r²SCAN+D3", "program": "our DFT code", "in_general": "The crystal is relaxed with density functional theory in our DFT code, a plane-wave PAW code, using r²SCAN+D3, with spin. That is r²SCAN, a meta-GGA functional, with the D3(BJ) correction for dispersion forces. DFT starts from a learned potential's guess (PET-MAD or PET-OMat) where that lies near the starting structure, and from the starting structure too where the guess goes far. A few collinear magnetic orders are tried wherever a moment survives, and the relaxation keeps the starting symmetry unless such an order lowers it. All this is at 0 K, for perfectly ordered crystals, without zero-point energy, spin–orbit coupling or a Hubbard U. D3 adds an attraction between pairs of atoms, whose strength goes by their elements and their numbers of neighbours. It is used with Becke–Johnson damping and without its three-body term. D4 has one, but its pair terms differ too, since they depend on charges and have other fitted numbers. In the binding between layers, chains or molecules, that difference outweighed the triples in about half of 38 crystals that we compared. For some elements the pairs' strength can change abruptly with the number of neighbours, which put steps of up to 75 meV per atom in the energies of their measured crystals as we scaled the cells. Such steps turned up with Cr, Mn, Fe, Co, Ni, Ge, Mo, Tc, Ru, Pd, In, Sn, W, Re, Tl and Pb, though seldom with some of them.", "caveats": ["Sm's empty 4f level may really lie below the conduction band, and narrow the gap.", "Holding 4f in the core leaves false steps in formation energy. Beyond La's own error against measurement, our sesquioxides in plain r²SCAN are bound too weakly by 0.4 eV for each Pr, 0.25 for Nd and 0.1 for Sm, and too strongly by up to 0.1 for Tb to Er and 0.2 for Tm.", "The steps are smaller in alloys. The energy above competing phases mostly cancels these steps. A frozen 4f shell overstates the lanthanides' contraction. In our r²SCAN tests against measured cells, insulators' volumes were typically 2% too large with Pr or Nd and 1 to 2% too small with Dy to Tm, against 0.5% too large with Y, La or Lu.", "Our PAW files hold the 4f electrons of Sm in the core, as those of a trivalent ion, so its 4f moments and levels are left out unless a method treats that shell by name."]}, "notes": ["Sm is calculated as trivalent, with its 4f electrons held in the core, so their moment and levels are left out. Its PAW file is pslibrary's, regenerated by Quantum ESPRESSO 7.5's atomic code with an added f projector that was set by agreement with VASP.", "Holding 4f in the core leaves false steps in formation energy. Beyond La's own error against measurement, our sesquioxides in plain r²SCAN are bound too weakly by 0.4 eV for each Pr, 0.25 for Nd and 0.1 for Sm, and too strongly by up to 0.1 for Tb to Er and 0.2 for Tm. Gd's and Lu's, with 4f in the valence, are 0.15 and 0.2 too weak on that scale. The steps are smaller in alloys. The energy above competing phases mostly cancels these steps. A frozen 4f shell overstates the lanthanides' contraction. In our r²SCAN tests against measured cells, insulators' volumes were typically 2% too large with Pr or Nd and 1 to 2% too small with Dy to Tm, against 0.5% too large with Y, La or Lu. Sm's empty 4f level may really lie below the conduction band, and narrow the gap.", "The dispersion term of r²SCAN+D3 can change abruptly with an atom's number of neighbours. As we scaled measured crystals' cells, this put steps of up to 53 meV per atom in the energies of some with Cr. We didn't check this crystal or its elements' references for such a step. One could make its cell and energy wrong."], "structure": {"cell": {"a": 5.507, "b": 7.617, "c": 5.33}, "sites": [["Sm", "4c", 0.0561, 0.25, 0.4866], ["Cr", "4a", 0, 0, 0], ["O", "4c", 0.4768, 0.25, 0.5886], ["O", "8d", 0.2053, 0.5466, 0.7029]], "relaxed_in": "r²SCAN+D3", "starting_structure": "a calculated one from the Materials Project", "before_relaxation": {"space_group": "Pnma", "cell": {"a": 5.547, "b": 7.654, "c": 5.352}, "sites": [["Sm", "4c", 0.058, 0.25, 0.4856], ["Cr", "4a", 0, 0, 0], ["O", "4c", 0.474, 0.25, 0.5926], ["O", "8d", 0.2038, 0.5486, 0.7014]]}}, "values": {"volume_Å3_per_atom": 11.18, "density_g_per_cm3": 7.44, "band_gap_eV": 2.5, "least_direct_gap_eV": 2.55, "magnetic_order_without_4f_moments": "antiferromagnetic", "net_spin_moment_without_4f_moments_μB_per_formula_unit": 0.0, "largest_atomic_spin_moment_without_4f_moments_μB": 2.33}, "notes_on_the_results": {"notes": ["Relaxed SmCrO₃: space group Pnma, 20 atoms in the primitive cell, 11.18 Å³ per atom, 7.44 g/cm³", "Neighbours: Sm has 8 O at 2.31 to 2.67 Å [1 more O at 3.10 Å]. Cr has 6 O (2 at 1.97 and 4 at 1.98 Å) [CrO₆ octahedron]. O1 has 2 Cr at 1.97 Å (151° apart) and 2 Sm at 2.31 and 2.38 Å. O2 has 2 Cr at 1.98 Å (151° apart) and 3 Sm (1 at 2.34, 1 at 2.53 and 1 at 2.67 Å). The shortest Sm–Cr distance is 3.10 Å, Sm–Sm 3.73 Å and Cr–Cr 3.81 Å.", "Formation energy: −3.223 eV per atom, from rhombohedral Sm (space group R-3m), antiferromagnetic bcc Cr (space group Im-3m) and O₂ molecules.", "Magnetism: antiferromagnetic, with no net moment. Spins are opposed in all of the Cr–Cr pairs at 3.81 Å and in all at 3.83 Å. The spins form alternating (110) layers, 2.2 Å apart. The pairs that O bridges at over 140° are Cr–O–Cr at 3.81 Å (151°) and 3.83 Å (151°), all opposed. The moments within atomic spheres, whose radii are about 0.4 of each atom's shortest bond and so grow with it, are Cr ±2.33 μB. Sm's 4f moment is left out, since its 4f electrons are held in the core.", "This is the lowest state found from 18 collinear starts. On the structure relaxed from parallel spins, rougher runs with fewer k-points give the states these energies in meV per Cr, by the share of Cr–Cr pairs that are opposed: this order (all at 3.81 Å, all at 3.84 Å and none at 5.33 Å), −48; half at 3.81 Å, all at 3.84 Å and none at 5.33 Å, −40; all at 3.81 Å, half at 3.84 Å and all at 5.33 Å, −34; all at 3.81 Å, half at 3.84 Å and none at 5.33 Å, −33; parallel, 0. With each relaxed and with the full k-points, this state lies 51 meV per Cr below parallel spins. The list leaves out further states, from −33 up.", "Band gap (r²SCAN+D3): 2.50 eV, indirect, from the zone-boundary point k = (0.5, 0, 0.5) to Γ. The least direct gap is 2.55 eV, at Γ. Here k is in the reciprocal axes of the conventional cell."]}, "run_times": {"this_calculation": ["The learned potential PET-OMat, first guess at the structure, which DFT may not use (20 atoms): 10 s on 4 vCPUs (AMD EPYC).", "Our DFT code, r²SCAN+D3 single point, 17 runs: from 6 s (20 atoms, 36 k-points, light settings) to 1.7 min (40 atoms, 18 k-points, spin-polarised, light settings) on 4 vCPUs, summing to 7.8 min.", "Our DFT code, r²SCAN+D3 single point, 7 runs (spin-polarised): from 7 s (20 atoms, 36 k-points, light settings) to 25 s (40 atoms, 16 k-points, light settings) on 16 vCPUs, summing to 1.8 min.", "Our DFT code, r²SCAN+D3 relaxation, 2 runs (20 atoms, 36 k-points, spin-polarised): 10 s (5 steps) and 13 s (6 steps) on 16 vCPUs.", "Our DFT code, r²SCAN+D3 single point with band energies, 2 runs (20 atoms, 200 k-points, spin-polarised): 30 s (bands at 101 k-points) and 32 s (bands at 51 k-points) on 16 vCPUs (Intel Xeon).", "s-dftd3, D3 dispersion energies at several volumes (20 atoms): 1 s on 4 vCPUs (Intel Xeon).", "Together these used 83 vCPU-minutes."]}}